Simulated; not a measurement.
{"formula": "Mg2Rh", "space_group": "P-62m", "property": "relaxed structure and formation energy", "method": {"name": "r²SCAN", "program": "dft", "known_error": "On alloys and other crystals with few anions or none in our tests, it missed measured formation enthalpies by 0.05 eV per atom and volumes by 1.5% on average. Its competing phases and elements may have used any of our builds. Put on one zero, their energies agreed within 0.13 meV per atom in nine of ten, but about one magnetic run in fifty ended in another state."}, "notes": ["A learned potential took the relaxation's first steps, and DFT finished it. No distortion of lower symmetry was looked for, except any that an order of spins or orbitals brings, so the crystal may be unstable against one.", "The hull is built from a list of measured and predicted phases of these elements, in the same method. Most of those were relaxed by a learned potential and then loosely by DFT, which in a few left the potential's cell as it was.", "In our tests the cohesive energies of 22 transition metals missed by 0.4 eV per atom on average, and a compound carries its elements' errors in proportion.", "The states at the Fermi level are averaged over about 0.1 eV.", "A label such as Mg1 counts that element's sites, in the structure's order.", "The formation energy is relative to hcp Mg and fcc Rh."], "values": {"formation_energy_eV_per_atom": -0.375, "energy_above_hull_meV_per_atom": 54, "cohesive_energy_eV_per_atom": 3.33, "band_gap_eV": 0.0, "states_at_fermi_level_per_eV_per_atom": 0.32, "unenhanced_sommerfeld_coefficient_mJ_per_K2_per_mol_of_atoms": 0.76, "density_g_per_cm3": 5.0, "volume_Å3_per_atom": 16.78, "magnetic_order": "none", "dimensions_of_bonding": 3, "is_polar": false, "nearest_neighbours_Å": {"Mg–Rh": 2.61}, "neighbours": {"Mg1": "5 Rh (4 at 2.79 and 1 at 2.89 Å) and 8 Mg (2 at 2.94, 4 at 3.02 and 2 at 3.14 Å)", "Mg2": "4 Rh (2 at 2.61 and 2 at 2.71 Å) and 8 Mg (2 at 2.94, 4 at 3.02 and 2 at 3.14 Å)", "Rh1": "9 Mg (6 at 2.61 and 3 at 2.89 Å)", "Rh2": "9 Mg (3 at 2.71 and 6 at 2.79 Å) and 2 Rh at 3.14 Å"}, "lowest_mixture_of_other_formulas": [{"formula": "Mg5Rh2", "space_group": "P6_3/mmc", "share_of_atoms": 0.583, "formation_energy_eV_per_atom": -0.37, "structure_is_from": "the Materials Project"}, {"formula": "Mg3Rh2", "space_group": "I4/mmm", "share_of_atoms": 0.417, "formation_energy_eV_per_atom": -0.446, "structure_is_by_analogy": true}], "energy_above_that_mixture_meV_per_atom": 27}, "structure": {"cell": {"a": 7.451, "c": 3.141}, "sites": [["Mg", "3f", 0.3874, 0, 0], ["Mg", "3g", 0.7202, 0, 0.5], ["Rh", "1a", 0, 0, 0], ["Rh", "2d", "1/3", "2/3", 0.5]], "relaxed_in": "r²SCAN", "before_relaxation": {"source": "a calculated one from the Alexandria database", "space_group": "P-62m", "cell": {"a": 7.519, "c": 3.154}, "sites": [["Mg", "3f", 0.3871, 0, 0], ["Mg", "3g", 0.7198, 0, 0.5], ["Rh", "1a", 0, 0, 0], ["Rh", "2d", "1/3", "2/3", 0.5]]}}, "notes_on_the_results": {"notes": ["The crystal lies 54 meV per atom above another structure of this formula, one from the Materials Project in space group I4/mmm. That structure has a formation energy of −0.429 eV per atom and 16.8 Å³ per atom, and is listed with 3 atoms in its primitive cell. On its own mesh of k-points, that structure's gap is zero in r²SCAN. The Materials Project or the COD lists a sample in that space group.", "No lower state came from starting with parallel spins."]}, "run_times": {"relaxation_and_ground_state": ["The learned potential PET-MAD, first guess at the structure, which DFT may not use (9 atoms): 10 s on 4 vCPUs (Intel Xeon).", "r²SCAN single point, 5 runs (9 atoms): from 11 s (275 k-points, light settings) to 42 s (275 k-points, spin-polarised, light settings) on 4 vCPUs (Intel Xeon), summing to 2.3 min.", "r²SCAN relaxation (9 atoms, 300 k-points, 5 steps): 31 s on 4 vCPUs (Intel Xeon).", "r²SCAN single point with band energies (9 atoms, 351 k-points, bands at 152 k-points): 14 s on 16 vCPUs (Intel Xeon).", "Together these used 16 vCPU-minutes."]}}